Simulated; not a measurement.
{"reaction": "In(OMe) → InH + HCHO", "what": "β-Hydride elimination from OMe in methoxoindium, in the gas", "ligands": {"OMe": "methoxo"}, "about": "Each species is calculated as one uncharged molecule in vacuum, in its lowest form found, whatever its form in a real solid, liquid or vapour. Molecules are chosen to fill series, and some have never been made.", "series": ["β-Hydride elimination from OMe in M(OMe), in the gas", "β-Hydride elimination from X in InX, in the gas"], "method": {"program": "The DFT code, in Gaussian basis sets, with all electrons and scalar relativity (X2C).", "structures": "Shapes, conformers and spins were searched with the learned potential OrbMol-v2. The lowest few of each spin were then relaxed in PBE0-D3(BJ), which also gave the harmonic vibrations. That used x2c-TZVPPall on C and H, and the energies' basis on other atoms.", "energies": "Single points on those structures, each with a search for lower electronic states, in x2c-TZVPPall (quadruple zeta from K on) with added diffuse functions, and with no counterpoise correction. Open shells are unrestricted, and so is a singlet where that lowers it. Each species has the spin that is lowest in ωB97M-V, which is the main method. ωB97M(2) is a double hybrid.", "CCSD(T)": "On restricted Hartree–Fock orbitals, in x2c-TZVPPall, plus MP2's change on going to x2c-QZVPPall with added diffuse functions. Hf to Hg instead have cc-pwCVTZ-PP and cc-pwCVQZ-PP, with core potentials. The valence is correlated, with any shells just under it, and the rest is frozen. It isn't extrapolated to a complete basis.", "thermal_terms": "An ideal gas at 1 bar, of rigid rotors with PBE0-D3(BJ)'s unscaled harmonic vibrations. The entropy of modes under about 100 cm⁻¹ is damped by Grimme's formula. Only one conformer counts, so entropies and free energies of floppy molecules are rough. All the methods share these terms, and the spin–orbit shift.", "charges_and_bond_orders": "Intrinsic charges and spin populations come from the DFT code's own form of intrinsic atomic orbitals, and bond orders are Wiberg–Mayer indices in similar orbitals.", "spin_orbit_coupling": "Its shift is that of self-consistent two-component PBE0, in a triple-zeta basis with spin–orbit core potentials on heavy atoms. A light degenerate radical has its first-order lowering instead, and a free F, Cl or Br atom has its hydride's shift plus that lowering (an atom's from the DFT code's built-in PBE atom)."}, "check_against_measurements": "This kind of step is unchecked, as the check had no such case. On 16 measured enthalpies of reductive elimination (of H2, CH4, SiH4 or a halogen, mostly from groups 13 and 14), ωB97M-V is off by a mean of 11 kJ/mol (3.7%), and passes the marks that were set beforehand.", "check_of_the_search": "Of 139 random reactions that were searched again, with 2.5 times the effort and other random starts, 0 of 263 species and 2 of 32 saddles came out over 4 kJ/mol lower. The largest fall in a barrier was 41 kJ/mol (13%). The reaction enthalpies moved by a mean of 0.1 kJ/mol (0.04%). That leaves out 1 whose repeat hadn't ended.", "products_less_reactants": {"enthalpy_at_298_K_kJ_per_mol": {"ωB97M-V": 180.8, "PBE0-D3(BJ)": 191.6, "r²SCAN-D4": 197.1, "ωB97M(2)": 186.8, "CCSD(T)": 181.4}, "agreement": "The 5 values agree on its sign. They span 16 kJ/mol, or 9% of ωB97M-V's.", "its_parts_kJ_per_mol": {"ωB97M-V electronic energy": 204.0, "spin–orbit shift": -0.7, "PBE0-D3(BJ) zero-point energy": -25.9, "heating to 298 K": 3.4}, "PBE0-D3(BJ)_entropy_at_298_K_J_per_mol_K": 120, "ωB97M-V_Gibbs_energy_at_1_bar_kJ_per_mol": {"298 K": 145, "500 K": 119, "700 K": 92}, "D3(BJ)_dispersion's_part_of_PBE0's_value_kJ_per_mol": 4.6}, "barrier": {"path": "One step, in the reactant's spin, in which a hydrogen moves from the ligand's β carbon to the centre, through a four-membered ring. No other mechanism was searched, and one may be faster.", "no_result": "The learned potential OrbMol-v2 found a saddle point, but neither PBE0-D3(BJ) nor ωB97M-V gave one from it that joins these reactants and products. That doesn't show that there is none."}, "species": [{"species": "In(OMe)", "name": "methoxoindium", "formula": "CH3InO", "spin": "singlet", "spins_tried": ["singlet", "triplet"], "starts_relaxed": {"by the learned potential": 30, "by DFT, until clearly higher": 6}, "in_PBE0-D3(BJ)": {"bonds_to_the_centre": [{"ligand": "OMe", "count": 1, "distances_Å": {"In–O": 2.004}, "bond_order": 0.88, "relaxed_force_constant_N_per_m": 215, "ligand's_intrinsic_charge_e": -0.51}], "centre's_charge_e": {"intrinsic": 0.51, "Bader": 0.71}, "dipole_moment_D": 1.55, "highest_filled_level_eV": -6.7, "orbital_gap_eV": 5.36, "zero_point_energy_kJ_per_mol": 104.7, "entropy_at_298_K_J_per_mol_K": 306, "strongest_harmonic_infrared_bands_[cm⁻¹,km/mol]": [[433, 86], [1162, 245], [1179, 117], [2970, 173], [3021, 68]], "atoms_Å": "In 0.000 0.000 0.000; C -3.060 -0.978 0.734; O -1.900 -0.638 0.053; H -3.907 -0.362 0.404; H -2.966 -0.849 1.821; H -3.330 -2.027 0.552"}}, {"species": "InH", "name": "indium monohydride", "formula": "HIn", "spin": "singlet", "spins_tried": ["singlet", "triplet"], "starts_relaxed": {"by the learned potential": 14, "by DFT, until clearly higher": 2}, "in_PBE0-D3(BJ)": {"bonds_to_the_centre": [{"ligand": "H", "count": 1, "distances_Å": {"In–H": 1.851}, "bond_order": 0.94, "relaxed_force_constant_N_per_m": 124, "ligand's_intrinsic_charge_e": -0.24}], "centre's_charge_e": {"intrinsic": 0.24, "Bader": 0.5}, "dipole_moment_D": 0.8, "highest_filled_level_eV": -5.7, "orbital_gap_eV": 3.95, "zero_point_energy_kJ_per_mol": 8.7, "entropy_at_298_K_J_per_mol_K": 208, "strongest_harmonic_infrared_bands_[cm⁻¹,km/mol]": [[1454, 933]], "atoms_Å": "In 0.000 0.000 0.000; H -0.971 0.899 1.295"}}, {"species": "HCHO", "name": "formaldehyde", "formula": "CH2O", "smiles": "C=O", "spin": "singlet"}], "run_times": ["search over shapes, conformers and spins, with the learned potential OrbMol-v2, 3 runs (2 to 6 atoms): 8 to 21 s each on 4 vCPUs (AMD EPYC, Intel Xeon).", "PBE0-D3(BJ) relaxations and vibrations, in the DFT code, 3 runs (2 to 6 atoms): 8 to 199 s each on 4 vCPUs (AMD EPYC).", "single points in four functionals, with PBE0's charges and bond orders, in the DFT code, 3 runs (2 to 6 atoms): 11 to 54 s each on 4 vCPUs (AMD EPYC).", "PBE0 single points without and with spin–orbit coupling, in the DFT code, 3 runs (2 to 6 atoms): 3 to 6 s each on 4 vCPUs (AMD EPYC).", "CCSD(T) in a triple-zeta basis, and MP2 in a quadruple-zeta one, in the DFT code (6 atoms): 16 s on 8 vCPUs (AMD EPYC).", "CCSD(T) in a triple-zeta basis, and MP2 in a quadruple-zeta one, in the DFT code, 2 runs (2 to 4 atoms): 4 to 6 s each on 4 vCPUs (AMD EPYC).", "search for the saddle point, with the learned potential OrbMol-v2 (6 atoms): 90 s on 4 vCPUs (AMD EPYC).", "PBE0-D3(BJ) saddle search and vibrations, in the DFT code (6 atoms): 157 s on 4 vCPUs (AMD EPYC).", "ωB97M-V saddle search, relaxations and vibrations, in the DFT code (6 atoms): 426 s on 4 vCPUs (AMD EPYC)."]}